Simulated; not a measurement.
{"formula": "TaCrAl", "space_group": "Amm2", "property": "band gap", "method": {"name": "HSE06, without phonons or spin–orbit coupling", "program": "dft", "known_error": "In our tests HSE06 closed several narrow gaps, of up to 0.3 eV, and an optical one of 0.75 eV. A zero can also be false where the real crystal has a lower symmetry."}, "notes": ["The remaining notes are on the crystal's structure and ground state.", "r²SCAN puts the magnetic metals Cr, Fe and Co too low in energy beside many of their compounds, so one that has been made can seem unstable, most of all where that element is among its competing phases.", "r²SCAN can give a metal moments that are too large, or that the real one lacks, and can choose the wrong order."], "caution": "Some of these results are doubtful; see the notes after them.", "values": {"band_gap_eV": 0.0}, "structure": {"cell": {"a": 8.261, "b": 4.987, "c": 8.587}, "sites": [["Ta", "4c", 0.1817, 0, 0], ["Ta", "4c", 0.3045, 0, 0.3313], ["Cr", "2a", 0, 0, 0.4955], ["Cr", "2b", 0.5, 0, 0.8334], ["Cr", "4d", 0, 0.2345, 0.2592], ["Al", "4c", 0.2421, 0, 0.6712], ["Al", "4e", 0.5, 0.2447, 0.0788]], "relaxed_in": "r²SCAN", "starting_structure": "a calculated one, made by putting other elements into a structure from the Materials Project or the Crystallography Open Database and relaxing it with the learned potential PET-OMat"}, "ground_state": {"method": "r²SCAN", "program": "dft", "energy_above_hull_meV_per_atom": 68, "band_gap_eV": 0.0, "band_gap_with_spin_orbit_eV": 0.0, "magnetic_order": "antiferromagnetic"}, "notes_on_the_results": {"notes": ["The moments change markedly in HSE06: one on Cr is 2.37 μB, against 0.08 μB in r²SCAN.", "In a metal a hybrid usually overstates the moments of d electrons, so the larger moment needn't be the right one."]}, "run_times": {"this_property": ["HSE06 single point with band energies (24 atoms, 54 k-points, bands at 18 k-points, spin-polarised): 57 min on 32 vCPUs (AMD EPYC).", "HSE06 single point (24 atoms, 54 k-points, spin-polarised): 9.1 min on 32 vCPUs (AMD EPYC).", "Together these used 35 vCPU-hours."]}}